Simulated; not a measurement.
{"formula": "MgIn2Po4", "space_group": "I-42m", "property": "effective masses", "method": {"name": "r²SCAN+rVV10 without spin–orbit coupling or phonons, as the bare bands' conductivity masses, averaged over each edge's carriers at 300 K", "program": "The DFT code and BoltzTraP2 26.3.1", "known_error": "In our tests on two lead chalcogenides, of whose gaps spin–orbit coupling takes much, masses without it were about four times the measured ones or more."}, "notes": ["A carrier's mass is the harmonic mean over directions.", "The distance to the next band is the least at one k-point, among the states within 0.1 eV of the edge.", "Spin–orbit coupling splits a degenerate valence top, and can make the holes' density-of-states mass lighter.", "The remaining notes are on the crystal's structure and ground state.", "Nearly all the compounds of Po from which the hull is built are copies of like elements' compounds, so a missing competing phase is likelier than usual.", "Without spin–orbit coupling, the gap in r²SCAN+rVV10 of a compound of Pb, Bi or Po can be far wider than the real one, as it is in PbTe and Bi₂Te₃.", "With spin–orbit coupling a gap in r²SCAN+rVV10 is usually too narrow, so it needn't be nearer the real one than the gap without."], "caution": "Some of these results are doubtful; see the notes after them.", "values": {"electron_mass_mₑ": 0.052, "electron_masses_by_direction_mₑ": {"in the ab plane": 0.042, "along c": 0.1}, "electron_density_of_states_mass_mₑ": 0.049, "effective_density_of_conduction_states_at_300_K_per_cm3": 2.7e+17, "conduction_bottom_at": "Γ", "distance_to_the_next_conduction_band_eV": 1.91, "hole_mass_mₑ": 0.45, "hole_masses_by_direction_mₑ": {"in the ab plane": 0.43, "along c": 0.53}, "hole_density_of_states_mass_mₑ": 1.1, "effective_density_of_valence_states_at_300_K_per_cm3": 2.8e+19, "valence_top_at": "Γ", "distance_to_the_next_valence_band_eV": 0.0}, "structure": {"cell": {"a": 6.422, "c": 12.789}, "sites": [["Mg", "2a", 0, 0, 0], ["In", "4d", 0, 0.5, 0.25], ["Po", "8i", 0.2214, 0.2214, 0.3905]], "relaxed_in": "r²SCAN+rVV10", "starting_structure": "a calculated one, made by putting other elements into a structure from the Materials Project or the Crystallography Open Database, with its cell estimated from like compounds, by learned potentials and a fit to DFT's volumes"}, "ground_state": {"method": "r²SCAN+rVV10", "program": "dft", "energy_above_hull_meV_per_atom": 0, "magnetic_order": "none"}, "notes_on_the_results": {"notes": ["Spin–orbit coupling, which is left out, takes much of HSE06's gap, so the real masses may be far from these, and even several times lighter.", "Two bands meet at the valence top, to within 5 meV.", "With spin–orbit coupling HSE06 leaves little or no gap, so the real crystal may be a semimetal without these band edges."]}, "run_times": {"this_property": ["r²SCAN+rVV10 single point with band energies (7 atoms, 5×5×5 k-mesh, bands at 27 k-points): 64 s on 4 vCPUs (Intel Xeon).", "r²SCAN+rVV10 single point with band energies, 5 runs (7 atoms, 5×5×5 k-mesh): from 23 s (bands at 236 k-points) to 32 s (bands at 205 k-points) on 16 vCPUs, summing to 2.4 min.", "BoltzTraP2, band interpolation and Boltzmann transport (7 atoms, 4 bands, 545 irreducible k-points): 13 s on 4 vCPUs (AMD EPYC).", "Together these used 43 vCPU-minutes."]}}